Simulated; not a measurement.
{"formula": "TlBaSrYCu2O7", "space_group": "Pm", "property": "relaxed structure and formation energy", "method": {"name": "r²SCAN+U (U = 3 eV on Cu)", "program": "dft", "known_error": "On oxides, oxysalts and halides of mono- and divalent Cu in our tests, each left out of the fit of its elements' energies, it missed measured formation enthalpies by 0.02 eV per atom on average. Its competing phases and elements may have used any of our builds. Put on one zero, their energies agreed within 0.13 meV per atom in nine of ten, but about one magnetic run in fifty ended in another state."}, "notes": ["A learned potential took the relaxation's first steps, and DFT finished it. No distortion of lower symmetry was looked for, except any that an order of spins or orbitals brings, so the crystal may be unstable against one.", "The values with spin–orbit coupling rest on a further run, with no atom moved and the spins started along c. All the others leave it out.", "The hull is built from a list of measured and predicted phases of these elements, in the same method. Most of those were relaxed by a learned potential and then loosely by DFT, which in a few left the potential's cell as it was.", "The energies of the metals with a U, and of O₂, F₂ and Cl₂, each have a shift that is fitted to measured formation enthalpies.", "A label such as Cu1 counts that element's sites, in the structure's order.", "Our list of phases has no other structure of this formula, so none was compared.", "The relaxed crystal is itself among the listed phases, one from the Materials Project.", "Its gap is called direct or indirect in the zone of the magnetic cell, which is twice as large as the crystal's primitive cell and folds its bands.", "In our tests on ten oxides and oxychlorides of divalent Cu, the gap in r²SCAN with a U missed measured ones by 0.4 eV on average, and was from 1.0 too narrow to 0.4 too wide.", "r²SCAN+U can choose the wrong magnetic order, or give one to a crystal that really has none.", "Where Cu is beyond divalent, the gap and the moments can be false: r²SCAN with a U gave both to LaCuO₃, whose films are paramagnetic metals (Wang et al., arXiv:2504.07369, 2025)."], "caution": "Some of these results are doubtful; see the notes after them.", "values": {"formation_energy_eV_per_atom": -2.155, "energy_above_hull_meV_per_atom": 0, "band_gap_eV": 1.03, "gap_is_direct": false, "least_direct_gap_eV": 1.33, "density_g_per_cm3": 6.96, "volume_Å3_per_atom": 13.9, "magnetic_order": "antiferromagnetic", "kind_of_order_is_decided_in_this_method": true, "net_moment_μB_per_formula_unit": 0.0, "formation_energy_with_spin_orbit_eV_per_atom": -2.15, "band_gap_with_spin_orbit_eV": 1.01, "dimensions_of_bonding": 3, "is_polar": true, "nearest_neighbours_Å": {"Cu–O": 1.92, "Tl–O": 2.09, "Y–O": 2.39, "Sr–O": 2.48, "Ba–O": 2.69}, "neighbours": {"Tl": "4 O (1 at 2.09, 1 at 2.10 and 2 at 2.35 Å) [TlO₄, with angles of 94, 95, 109 and 164°]", "Ba": "9 O at 2.69 to 2.96 Å", "Sr": "9 O at 2.48 to 2.82 Å", "Y": "8 O (3 at 2.39 and 5 at 2.40 Å) [YO₈ cube]", "Cu1": "5 O (3 at 1.93, 1 at 1.94 and 1 at 2.27 Å) [CuO₅ square pyramid]", "Cu2": "5 O (2 at 1.92, 2 at 1.93 and 1 at 2.59 Å) [CuO₄ square]", "O1 and O6": "2 Cu at 1.93 to 1.94 Å (167 to 168° apart), 2 Y at 2.40 Å and 2 Sr at 2.79 to 2.81 Å", "O2 and O7": "2 Cu at 1.92 to 1.93 Å (169° apart), 2 Y at 2.39 to 2.40 Å and 2 Ba at 2.95 to 2.96 Å", "O3": "1 Tl at 2.09 Å, 1 Cu at 2.27 Å (Tl–O–Cu 169°) and 4 Sr (2 at 2.68 and 2 at 2.82 Å)", "O4": "1 Tl at 2.10 Å, 1 Cu at 2.59 Å and 4 Ba (2 at 2.73 and 2 at 2.80 Å)", "O5": "2 Tl at 2.35 Å, 1 Sr at 2.48 Å and 1 Ba at 2.69 Å"}, "shortest_distances_of_other_pairs_Å": {"Y–Cu": 3.16, "Cu–Cu": 3.26, "Sr–Cu": 3.27, "Ba–Cu": 3.4, "Sr–Y": 3.48, "Tl–Sr": 3.58, "Tl–Ba": 3.67, "Ba–Y": 3.67, "Tl–Tl": 3.83, "Ba–Ba": 3.83, "Sr–Sr": 3.83, "Y–Y": 3.83}, "lowest_mixture_of_other_formulas": [{"formula": "BaY2CuO5", "space_group": "Pnma", "share_of_atoms": 0.346, "formation_energy_eV_per_atom": -3.066, "structure_is_from": "the Materials Project"}, {"formula": "SrCuO2", "space_group": "Cmcm", "share_of_atoms": 0.308, "formation_energy_eV_per_atom": -1.993, "structure_is_from": "the Materials Project"}, {"formula": "Tl2BaO4", "space_group": "Pnma", "share_of_atoms": 0.269, "formation_energy_eV_per_atom": -1.528, "structure_is_from": "the Materials Project"}, {"formula": "CuO", "space_group": "C2/c", "share_of_atoms": 0.077, "formation_energy_eV_per_atom": -0.813, "structure_is_from": "the Materials Project"}], "energy_above_that_mixture_meV_per_atom": -7}, "structure": {"cell": {"a": 3.847, "b": 3.829, "c": 12.268, "beta": 90.16}, "sites": [["Tl", "1a", 0, 0, 0], ["Ba", "1b", 0.4423, 0.5, 0.7867], ["Sr", "1b", 0.4406, 0.5, 0.2042], ["Y", "1b", 0.4401, 0.5, 0.4876], ["Cu", "1a", 0.9388, 0, 0.3532], ["Cu", "1a", 0.9412, 0, 0.6192], ["O", "1a", 0.4388, 0, 0.3701], ["O", "1a", 0.441, 0, 0.6042], ["O", "1a", 0.9143, 0, 0.1685], ["O", "1a", 0.9309, 0, 0.8299], ["O", "1b", 0.3526, 0.5, 0.0039], ["O", "1b", 0.9399, 0.5, 0.3707], ["O", "1b", 0.9418, 0.5, 0.6039]], "relaxed_in": "r²SCAN+U (U = 3 eV on Cu)", "before_relaxation": {"source": "a calculated one from the Materials Project", "space_group": "Pm", "cell": {"a": 3.87, "b": 3.851, "c": 12.495, "beta": 90.16}, "sites": [["Tl", "1a", 0, 0, 0], ["Ba", "1b", 0.4327, 0.5, 0.7864], ["Sr", "1b", 0.4334, 0.5, 0.2024], ["Y", "1b", 0.4194, 0.5, 0.4878], ["Cu", "1a", 0.9211, 0, 0.3514], ["Cu", "1a", 0.9218, 0, 0.6181], ["O", "1a", 0.421, 0, 0.371], ["O", "1a", 0.4216, 0, 0.603], ["O", "1a", 0.9165, 0, 0.1698], ["O", "1a", 0.9243, 0, 0.83], ["O", "1b", 0.3552, 0.5, 0.0035], ["O", "1b", 0.9195, 0.5, 0.372], ["O", "1b", 0.9216, 0.5, 0.6024]]}}, "notes_on_the_results": {"notes": ["Through its 4 O, Tl shares edges with 2 Ba and 2 Sr, and corners with 2 Tl (Tl–O–Tl 109°), 2 Ba, 2 Sr and 2 Cu. Through its 9 O, Ba shares faces with 4 Ba, 1 Y and 4 Cu, edges with 2 Tl, and corners with 2 Tl, 4 Ba, 1 Sr and 4 Y. Through its 9 O, Sr shares faces with 4 Sr, 1 Y and 4 Cu, edges with 2 Tl, and corners with 2 Tl, 1 Ba, 4 Sr and 4 Y. Through its 8 O, Y shares faces with 1 Ba and 1 Sr, edges with 4 Y and 8 Cu, and corners with 4 Ba and 4 Sr. Through its 5 O, Cu1 shares faces with 4 Sr, edges with 4 Y, and corners with 1 Tl and 4 Cu (Cu–O–Cu 167 to 168°). Through its 5 O, Cu2 shares faces with 4 Ba, edges with 4 Y, and corners with 1 Tl and 4 Cu (Cu–O–Cu 169°).", "The formation energy is relative to hcp Tl, bcc Ba, fcc Sr (ferromagnetic in r²SCAN, unlike the real metal; the moments lower that metal by about 8 meV per Sr atom), hcp Y (ferromagnetic in r²SCAN, unlike the real metal; the moments lower that metal by about 40 meV per Y atom), Cu's fitted energy and O₂'s fitted energy.", "Occupations of the d shells' natural orbitals, out of 1 for each spin, with U = 3 eV on Cu: Cu1, majority 1.00 × 3, 0.97 × 2 and minority 1.00 × 3, 0.97, 0.43; Cu2, majority 1.00 × 3, 0.98, 0.97 and minority 1.00 × 3, 0.97, 0.44.", "The electrons with a U may settle in several states, and this is the lowest that a search found in this cell."]}, "run_times": {"relaxation_and_ground_state": ["The learned potential PET-MAD, first guess at the structure, which DFT may not use (13 atoms): 11 s on 4 vCPUs (AMD EPYC).", "r²SCAN+U single point, 12 runs: from 20 s (13 atoms, 50 k-points, spin-polarised) to 51 s (13 atoms, 112 k-points, spin-polarised, light settings) on 4 vCPUs (Intel Xeon), summing to 7.4 min.", "r²SCAN+U single point, 19 runs (spin-polarised): from 17 s (26 atoms, 56 k-points, light settings) to 59 s (26 atoms, 120 k-points) on 16 vCPUs, summing to 11 min.", "r²SCAN+U search for the lowest filling of the orbitals, 3 runs (spin-polarised, light settings): from 22 s to 2.0 min (both of those: 13 atoms, 18 k-points) on 4 vCPUs (Intel Xeon), summing to 2.8 min.", "r²SCAN+U relaxation, 3 runs (spin-polarised): from 41 s (13 atoms, 196 k-points, 7 steps) to 57 s (13 atoms, 196 k-points, 6 steps) on 16 vCPUs (Intel Xeon), summing to 2.5 min.", "r²SCAN+U single point with band energies, 3 runs (26 atoms, spin-polarised): from 16 s (24 k-points, bands at 10 k-points) to 90 s (120 k-points, bands at 57 k-points) on 16 vCPUs (Intel Xeon), summing to 3.2 min.", "r²SCAN+U+SOC single point with band energies (26 atoms, 24 k-points, bands at 10 k-points): 61 s on 16 vCPUs (Intel Xeon).", "Together these used 5.3 vCPU-hours."]}}